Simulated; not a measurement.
{"formula": "NaSrBr2Cl", "space_group": "Cmcm", "property": "Bader charges", "method": {"name": "r²SCAN+rVV10, with Bader's analysis of the density", "program": "our DFT code", "known_error": "In our tests on over 100 crystals, our DFT code's and VASP's mean charges of an element differed by 0.01 e in the median, and by about 0.3 e at most, in perchlorates, where our DFT code's match a calculation with all the electrons."}, "notes": ["A Bader charge is not an oxidation state: in a salt it's usually smaller, and in an alloy it also counts how the atoms share the space.", "Our own script averages the atoms' charges, and gives any maximum of the density on a bond between two like atoms of a non-metal or metalloid to those atoms.", "The remaining notes are on the crystal's structure and ground state.", "The gap of a halide in r²SCAN+rVV10 is typically 25 to 35% too narrow, by our tests."], "values": {"mean_charges_e": {"Na": 0.88, "Sr": 1.61, "Br": -0.82, "Cl": -0.84}, "mean_basin_volumes_Å3": {"Na": 9.2, "Sr": 18.9, "Br": 38.2, "Cl": 33.6}}, "structure": {"cell": {"a": 4.208, "b": 13.551, "c": 9.689}, "sites": [["Na", "4a", 0, 0, 0], ["Sr", "4c", 0, 0.2623, 0.25], ["Br", "8f", 0, 0.3545, 0.5637], ["Cl", "4c", 0, 0.9095, 0.25]], "relaxed_in": "r²SCAN+rVV10", "starting_structure": "a calculated one from the Alexandria database"}, "ground_state": {"method": "r²SCAN+rVV10", "program": "our DFT code", "energy_above_hull_meV_per_atom": 24, "magnetic_order": "none"}, "run_times": {"this_property": ["Our DFT code, r²SCAN+rVV10 single point with Bader charges (10 atoms, 144 k-points): 27 s on 4 vCPUs (Intel Xeon)."]}}